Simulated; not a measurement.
{"series": "on α-cristobalite SiO₂(101) with 4.9 single silanols per nm²: first HfL₄ binds at O–H and loses L as HL; and in this step H₂Se replaces the grafted group's L with SeH, releasing HL", "what_changes": "the ligand L", "about": "These values are gathered from the members' own records, and the series may have further members that aren't given here. A pair of members is compared in the methods that have both. The methods disagree on it if two put it in opposite orders, each by more than any stated margin, and it's otherwise too close to tell if one is within that margin. Signs are counted likewise. A percentage is null where the mean size is within the margin. Agreement between methods doesn't show that they're right.", "quantities": [{"quantity": "the barrier from the lowest earlier minimum on the surface to the saddle, in eV"}, {"quantity": "the largest rise on the whole way from the reactants to the products, any desorption included, in eV"}, {"quantity": "the saddle's energy from the gas, in eV"}, {"quantity": "the adsorption energy, in eV", "methods_and_checks": ["Plane-wave PAW DFT on slabs in the DFT code, with no zero-point terms. A learned potential proposed the structures, r²SCAN+rVV10 converged them, and any other method is a single point on those. This sort of step missed our check against measurements. Against 4 measured apparent activation energies, of silanes with silica's OH and of water with Al–CH₃, with zero-point terms added, r²SCAN+rVV10 was off by 0.27 eV on average (31% of their mean size), and too low in 2. On the same structures the error was 0.26 eV (30%) in HSE06-D3(BJ), 0.28 eV (33%) in rev-vdW-DF2, 0.48 eV (56%) in RPBE. Of 5 differences over 0.3 eV between those cases, r²SCAN+rVV10 had the right sign in 3, and was off by 0.45 eV (55%) on average. One reference was measured in supercritical CO₂, and one is our slope through two measured rates. No barrier of a metal precursor, or on a nitride, was checked. As a rough test of energies, one molecule's ligand exchanges in r²SCAN+rVV10 released this share of a whole cycle's measured heat, which includes the film's condensation: 72% for Al₂O₃. RPBE has no dispersion term, so can put a state that dispersion binds, as it does a large adsorbed molecule, far too high. The methods' agreement is therefore also counted without it."], "members": [{"member": "Cl", "note": "Its own record lists a doubt.", "r²SCAN+rVV10": -0.51, "HSE06-D3(BJ)": -0.51, "rev-vdW-DF2": -0.44, "RPBE": 0.01, "ωB97M-V": -0.49}, {"member": "NEtMe", "note": "Its own record lists a doubt.", "r²SCAN+rVV10": -0.46, "HSE06-D3(BJ)": -0.52, "rev-vdW-DF2": -0.42, "RPBE": 0.16, "ωB97M-V": -0.45}], "agreement": {"margin": 0.03, "all methods but RPBE": {"on_each_member's_sign": {"agree": 2, "disagree": 0}, "on_each_pair's_order": {"agree": 0, "disagree": 0, "too_close_to_tell": 1}}, "all methods": {"on_each_member's_sign": {"agree": 0, "disagree": 1, "too_close_to_tell": 1}, "on_each_pair's_order": {"agree": 0, "disagree": 0, "too_close_to_tell": 1}}, "HSE06-D3(BJ) against r²SCAN+rVV10": {"on_each_member's_sign": {"agree": 2, "disagree": 0}, "on_each_pair's_order": {"agree": 0, "disagree": 0, "too_close_to_tell": 1}, "mean_difference": -0.03, "mean_absolute_difference_as_percent_of_the_mean_size": 6.2, "mean_absolute_difference_in_changes_between_members_as_percent_of_their_mean_size": 120.0}, "rev-vdW-DF2 against r²SCAN+rVV10": {"on_each_member's_sign": {"agree": 2, "disagree": 0}, "on_each_pair's_order": {"agree": 0, "disagree": 0, "too_close_to_tell": 1}, "mean_difference": 0.055, "mean_absolute_difference_as_percent_of_the_mean_size": 11.3, "mean_absolute_difference_in_changes_between_members_as_percent_of_their_mean_size": 60.0}, "ωB97M-V against r²SCAN+rVV10": {"on_each_member's_sign": {"agree": 2, "disagree": 0}, "on_each_pair's_order": {"agree": 1, "disagree": 0}, "mean_difference": 0.015, "mean_absolute_difference_as_percent_of_the_mean_size": 3.1, "mean_absolute_difference_in_changes_between_members_as_percent_of_their_mean_size": 20.0}, "RPBE against r²SCAN+rVV10": {"on_each_member's_sign": {"agree": 0, "disagree": 1, "too_close_to_tell": 1}, "on_each_pair's_order": {"agree": 1, "disagree": 0}, "mean_difference": 0.57, "mean_absolute_difference_as_percent_of_the_mean_size": 117.5, "mean_absolute_difference_in_changes_between_members_as_percent_of_their_mean_size": 200.0}}}, {"quantity": "the reaction energy, in eV", "methods_and_checks": ["Plane-wave PAW DFT on slabs in the DFT code, with no zero-point terms. A learned potential proposed the structures, r²SCAN+rVV10 converged them, and any other method is a single point on those. This sort of step missed our check against measurements. Against 4 measured apparent activation energies, of silanes with silica's OH and of water with Al–CH₃, with zero-point terms added, r²SCAN+rVV10 was off by 0.27 eV on average (31% of their mean size), and too low in 2. On the same structures the error was 0.26 eV (30%) in HSE06-D3(BJ), 0.28 eV (33%) in rev-vdW-DF2, 0.48 eV (56%) in RPBE. Of 5 differences over 0.3 eV between those cases, r²SCAN+rVV10 had the right sign in 3, and was off by 0.45 eV (55%) on average. One reference was measured in supercritical CO₂, and one is our slope through two measured rates. No barrier of a metal precursor, or on a nitride, was checked. As a rough test of energies, one molecule's ligand exchanges in r²SCAN+rVV10 released this share of a whole cycle's measured heat, which includes the film's condensation: 72% for Al₂O₃. RPBE has no dispersion term, so can put a state that dispersion binds, as it does a large adsorbed molecule, far too high. The methods' agreement is therefore also counted without it."], "members": [{"member": "Cl", "note": "Its own record lists a doubt.", "r²SCAN+rVV10": 0.54, "HSE06-D3(BJ)": 0.45, "rev-vdW-DF2": 0.52, "RPBE": 0.56, "ωB97M-V": 0.55}, {"member": "NEtMe", "note": "Its own record lists a doubt.", "r²SCAN+rVV10": -0.56, "HSE06-D3(BJ)": -0.69, "rev-vdW-DF2": -0.53, "RPBE": -1.04, "ωB97M-V": -0.53}], "agreement": {"margin": 0.03, "all methods but RPBE": {"on_each_member's_sign": {"agree": 2, "disagree": 0}, "on_each_pair's_order": {"agree": 1, "disagree": 0}}, "all methods": {"on_each_member's_sign": {"agree": 2, "disagree": 0}, "on_each_pair's_order": {"agree": 1, "disagree": 0}}, "HSE06-D3(BJ) against r²SCAN+rVV10": {"on_each_member's_sign": {"agree": 2, "disagree": 0}, "on_each_pair's_order": {"agree": 1, "disagree": 0}, "mean_difference": -0.11, "mean_absolute_difference_as_percent_of_the_mean_size": 20.0, "mean_absolute_difference_in_changes_between_members_as_percent_of_their_mean_size": 3.6}, "rev-vdW-DF2 against r²SCAN+rVV10": {"on_each_member's_sign": {"agree": 2, "disagree": 0}, "on_each_pair's_order": {"agree": 1, "disagree": 0}, "mean_difference": 0.005, "mean_absolute_difference_as_percent_of_the_mean_size": 4.5, "mean_absolute_difference_in_changes_between_members_as_percent_of_their_mean_size": 4.5}, "ωB97M-V against r²SCAN+rVV10": {"on_each_member's_sign": {"agree": 2, "disagree": 0}, "on_each_pair's_order": {"agree": 1, "disagree": 0}, "mean_difference": 0.02, "mean_absolute_difference_as_percent_of_the_mean_size": 3.6, "mean_absolute_difference_in_changes_between_members_as_percent_of_their_mean_size": 1.8}, "RPBE against r²SCAN+rVV10": {"on_each_member's_sign": {"agree": 2, "disagree": 0}, "on_each_pair's_order": {"agree": 1, "disagree": 0}, "mean_difference": -0.23, "mean_absolute_difference_as_percent_of_the_mean_size": 45.5, "mean_absolute_difference_in_changes_between_members_as_percent_of_their_mean_size": 45.5}}}]}